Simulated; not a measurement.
{"formula": "Ba2Co3F10", "space_group": "C2/m", "property": "electric field gradients and quadrupole couplings", "method": {"name": "r²SCAN+U (U = 2.3 eV on Co)", "program": "dft", "known_error": "In our tests on 74 crystals, none a known magnet or with a U, 83 quadrupole couplings lay typically 10% from the measured ones, but small ones can be far off, and in four salts with nearly degenerate d orbitals Fe's Mössbauer splittings were mostly 1.6 to 3 times too large."}, "notes": ["The gradients are for atoms at rest. Vzz is the tensor's principal value of largest size. A coupling is the size of eQVzz/h, for the isotope's tabulated quadrupole moment Q (Stone, IAEA, INDC(NDS)-0833, 2021). A site's number counts its element's sites in the structure's order.", "The gradients are those of the magnetic state, whose order, uneven filling of the orbitals or slight distortion can give a site a gradient or an asymmetry that the structure's symmetry forbids. Where it makes a site's atoms differ, the largest is given. An NQR line leaves out the hyperfine field of that order, which would split it.", "The remaining notes are on the crystal's structure and ground state.", "In our tests on five chlorides and bromides, the gap in r²SCAN with a U was up to 1.5 eV too narrow. We have tested no fluoride, whose gap may be several eV too narrow.", "r²SCAN+U can choose the wrong magnetic order, or give one to a crystal that really has none."], "caution": "The crystal's structure or ground state is in some doubt; see the notes after the results.", "values": {"sites": {"Ba1": {"Vzz_1e21_V_per_m2": -8.72, "asymmetry": 0.01, "isotope": "137Ba", "quadrupole_coupling_size_MHz": 49.7, "highest_NQR_line_MHz": 24.9}, "Ba2": {"Vzz_1e21_V_per_m2": -3.16, "asymmetry": 0.07, "isotope": "137Ba", "quadrupole_coupling_size_MHz": 18.0, "highest_NQR_line_MHz": 9.02}, "Co1": {"Vzz_1e21_V_per_m2": 9.8, "asymmetry": 0.37, "Vzz_axis": "at 60° to its shortest bond (to F)", "isotope": "59Co", "quadrupole_coupling_size_MHz": 99.5, "highest_NQR_line_MHz": 21.0}, "Co2": {"Vzz_1e21_V_per_m2": -9.1, "asymmetry": 0.61, "Vzz_axis": "along b", "isotope": "59Co", "quadrupole_coupling_size_MHz": 92.4, "highest_NQR_line_MHz": 19.0}, "Co3": {"Vzz_1e21_V_per_m2": 9.19, "asymmetry": 0.16, "Vzz_axis": "at 63° to its shortest bond (to F)", "isotope": "59Co", "quadrupole_coupling_size_MHz": 93.4, "highest_NQR_line_MHz": 20.0}, "F1": {"Vzz_1e21_V_per_m2": 6.77, "asymmetry": 0.06}, "F2": {"Vzz_1e21_V_per_m2": -4.59, "asymmetry": 0.23}, "F3": {"Vzz_1e21_V_per_m2": -4.53, "asymmetry": 0.25}, "F4": {"Vzz_1e21_V_per_m2": 5.0, "asymmetry": 0.03}, "F5": {"Vzz_1e21_V_per_m2": 7.42, "asymmetry": 0.04}, "F6": {"Vzz_1e21_V_per_m2": -7.06, "asymmetry": 0.69}, "F7": {"Vzz_1e21_V_per_m2": 5.0, "asymmetry": 0.45}, "F8": {"Vzz_1e21_V_per_m2": 5.12, "asymmetry": 0.25}}}, "structure": {"cell": {"a": 18.703, "b": 6.064, "c": 7.803, "beta": 111.41}, "sites": [["Ba", "4i", 0.1144, 0, 0.7189], ["Ba", "4i", 0.2197, 0, 0.3142], ["Co", "4g", 0, 0.2437, 0], ["Co", "4i", 0.3232, 0, 0.978], ["Co", "4i", 0.4248, 0, 0.5428], ["F", "4e", 0.25, 0.25, 0], ["F", "4h", 0, 0.2728, 0.5], ["F", "4i", 0.0148, 0, 0.1867], ["F", "4i", 0.2615, 0, 0.7117], ["F", "4i", 0.3637, 0, 0.2559], ["F", "4i", 0.483, 0, 0.818], ["F", "8j", 0.1127, 0.2353, 0.0302], ["F", "8j", 0.1496, 0.2581, 0.4728]], "relaxed_in": "r²SCAN+U (U = 2.3 eV on Co)", "starting_structure": "a calculated one from the Alexandria database"}, "ground_state": {"method": "r²SCAN+U", "program": "dft", "energy_above_hull_meV_per_atom": 0, "magnetic_order": "antiferromagnetic"}, "notes_on_the_results": {"notes": ["By Löwdin's projections, Co1's d orbitals hold 7.19 electrons, and dxy + dx²−y² − (dxz + dyz)/2 − dz² is +0.33, with z along the axis of Vzz; Co2's d orbitals hold 7.19 electrons, and dxy + dx²−y² − (dxz + dyz)/2 − dz² is −0.32, with z along the axis of Vzz; Co3's d orbitals hold 7.19 electrons, and dxy + dx²−y² − (dxz + dyz)/2 − dz² is +0.31, with z along the axis of Vzz. These counts move charge from anions to cations, so they compare only between sites with like neighbours, and to about 0.03 electron. A positive imbalance makes Vzz more positive, but uneven p orbitals, which aren't counted, often outweigh it.", "The remaining notes are on the crystal's structure and ground state.", "The electrons with a U may settle in several states, and this is the lowest that a search found in this cell."]}, "run_times": {"this_property": ["r²SCAN+U single point with electric field gradients (60 atoms, 48 k-points, spin-polarised): 3.3 min on 16 vCPUs (AMD EPYC).", "r²SCAN+U single point (60 atoms, 48 k-points, spin-polarised): 3.9 min on 16 vCPUs (AMD EPYC).", "Together these used 1.9 vCPU-hours."]}}